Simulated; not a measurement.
{"formula": "Sc2InPuO8", "space_group": "Cmmm", "property": "relaxed structure and formation energy", "method": {"name": "r²SCAN", "program": "dft", "known_error": "On compounds of Pa to Cm in our tests, with or without rVV10, it missed over 50 measured formation enthalpies by 0.07 to 0.08 eV per atom and 147 volumes by 2.2% on average."}, "notes": ["A learned potential took the relaxation's first steps, and DFT finished it. No distortion of lower symmetry was looked for, except any that an order of spins or orbitals brings, so the crystal may be unstable against one.", "The values with spin–orbit coupling rest on a further run, with no atom moved and the spins started along c. All the others leave it out. With Pa to Cm we haven't tested the coupling's effect on the formation energy against measurement, and it can differ much between functionals and between programs.", "The hull is built from a list of measured and predicted phases of these elements, in the same method. Most of those were relaxed by a learned potential and then loosely by DFT, which in a few left the potential's cell as it was.", "In our tests the cohesive energies of 22 transition metals missed by 0.4 eV per atom on average, and a compound carries its elements' errors in proportion.", "In our tests the cohesive energies of Th to Cm missed by up to 1 eV per atom.", "The density takes Pu's mass number as 244.", "A label such as O1 counts that element's sites, in the structure's order.", "Our list of phases has no other structure of this formula, so none was compared.", "A partly filled 5f shell has several states in r²SCAN, and a calculation can end in one that is up to 0.1 eV per atom above the lowest, with another gap and another ranking of the magnetic orders.", "The moments on plutonium are the spins alone, without the orbital moment, which opposes the spin and is usually as large or larger. The real moments on plutonium, and their order, may be quite different, or they may vanish.", "Plutonium has no stable isotope, so this crystal is radioactive.", "Its gap is called direct or indirect in the zone of the magnetic cell, which is twice as large as the crystal's primitive cell and folds its bands. r²SCAN puts the filled 5f levels of plutonium too high and the empty ones too low, so the real gap may be much wider than r²SCAN's, as it was by 1.5 to 2 eV in our tests of three dioxides.", "With spin–orbit coupling a gap in r²SCAN is usually too narrow, so it needn't be nearer the real one than the gap without.", "r²SCAN can choose the wrong magnetic order, or give one to a crystal that really has none."], "values": {"formation_energy_eV_per_atom": -2.814, "energy_above_hull_meV_per_atom": 77, "cohesive_energy_eV_per_atom": 5.85, "band_gap_eV": 1.53, "gap_is_direct": false, "least_direct_gap_eV": 1.63, "density_g_per_cm3": 6.27, "volume_Å3_per_atom": 12.74, "magnetic_order": "antiferromagnetic", "kind_of_order_is_decided_in_this_method": true, "net_moment_μB_per_formula_unit": 0.0, "formation_energy_with_spin_orbit_eV_per_atom": -2.869, "band_gap_with_spin_orbit_eV": 1.27, "dimensions_of_bonding": 3, "is_polar": false, "nearest_neighbours_Å": {"Pu–O": 1.97, "Sc–O": 2.02, "In–O": 2.06}, "neighbours": {"Sc": "6 O (2 at 2.02, 2 at 2.13 and 2 at 2.22 Å) [ScO₆ octahedron, angles 77 to 102°]", "In": "6 O (2 at 2.06 and 4 at 2.24 Å) [InO₆ octahedron, angles 74 to 106°]", "Pu": "6 O (2 at 1.97 and 4 at 2.02 Å) [PuO₆ octahedron, angles 84 to 96°]", "O1": "2 Sc at 2.02 Å and 1 In at 2.06 Å", "O2": "1 Pu at 1.97 Å and 2 Sc at 2.22 Å", "O3": "1 Pu at 2.02 Å, 1 Sc at 2.13 Å and 1 In at 2.24 Å"}, "shortest_distances_of_other_pairs_Å": {"Sc–Sc": 3.1, "In–Pu": 3.29, "Sc–In": 3.69, "Sc–Pu": 3.77}, "lowest_mixture_of_other_formulas": [{"formula": "Sc2O3", "space_group": "Ia-3", "share_of_atoms": 0.417, "formation_energy_eV_per_atom": -3.857, "structure_is_from": "the Materials Project"}, {"formula": "PuO2", "space_group": "Fm-3m", "share_of_atoms": 0.25, "formation_energy_eV_per_atom": -3.581, "structure_is_from": "the Materials Project"}, {"formula": "In2O3", "space_group": "Ia-3", "share_of_atoms": 0.208, "formation_energy_eV_per_atom": -1.851, "structure_is_from": "the Materials Project"}, {"formula": "O2", "space_group": "C2/m", "share_of_atoms": 0.125, "formation_energy_eV_per_atom": -0.028, "structure_is_from": "the Materials Project"}], "energy_above_that_mixture_meV_per_atom": 77}, "structure": {"cell": {"a": 6.702, "b": 6.94, "c": 6.573}, "sites": [["Sc", "4k", 0, 0, 0.2361], ["In", "2b", 0.5, 0, 0], ["Pu", "2c", 0.5, 0, 0.5], ["O", "4g", 0.1932, 0, 0], ["O", "4h", 0.2056, 0, 0.5], ["O", "8n", 0, 0.3047, 0.2723]], "relaxed_in": "r²SCAN", "before_relaxation": {"source": "a calculated one from the Alexandria database", "space_group": "Cmmm", "cell": {"a": 6.776, "b": 7.021, "c": 6.623}, "sites": [["Sc", "4k", 0, 0, 0.2364], ["In", "2b", 0.5, 0, 0], ["Pu", "2c", 0.5, 0, 0.5], ["O", "4g", 0.1923, 0, 0], ["O", "4h", 0.2056, 0, 0.5], ["O", "8n", 0, 0.3043, 0.273]]}}, "notes_on_the_results": {"notes": ["Through its 6 O, Sc shares edges with 2 Sc, and corners with 4 In and 4 Pu. Through its 6 O, In shares edges with 2 Pu, and corners with 8 Sc. Through its 6 O, Pu shares edges with 2 In, and corners with 8 Sc.", "The formation energy is relative to hcp Sc (ferromagnetic in r²SCAN, unlike the real metal; the moments lower that metal by about 40 meV per Sc atom), tetragonal In, distorted δ-Pu (not its usual form, antiferromagnetic in r²SCAN, unlike the real metal) and O₂ molecules."]}, "run_times": {"relaxation_and_ground_state": ["The learned potential PET-OMat, first guess at the structure, which DFT may not use (12 atoms): 7 s on 4 vCPUs (AMD EPYC).", "r²SCAN single point, 12 runs: from 5 s (12 atoms, 36 k-points, light settings) to 42 s (12 atoms, 256 k-points, spin-polarised) on 4 vCPUs (Intel Xeon), summing to 4.9 min.", "r²SCAN single point, 7 runs (spin-polarised): from 11 s (24 atoms, 32 k-points, light settings) to 29 s (24 atoms, 24 k-points, light settings) on 16 vCPUs, summing to 2.5 min.", "r²SCAN relaxation (12 atoms, 72 k-points, spin-polarised, 6 steps): 40 s on 16 vCPUs (Intel Xeon).", "r²SCAN single point with band energies, 3 runs (24 atoms, spin-polarised): from 18 s (24 k-points, bands at 14 k-points) to 71 s (128 k-points, bands at 93 k-points) on 16 vCPUs, summing to 1.9 min.", "r²SCAN+SOC single point with band energies, 2 runs (24 atoms, 24 k-points): 2.1 min (bands at 14 k-points) and 14 min (with a search for the band edges over many further k-points) on 16 vCPUs (Intel Xeon).", "Together these used 5.9 vCPU-hours."]}}